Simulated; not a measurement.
{"material": "amorphous In₅₁Si₂₈Ga₂₁ oxide", "family": "amorphous oxide semiconductors", "design": {"base": "In", "second": "Ga", "second_percent": 21, "third": "Si", "third_percent": 28, "fourth": null, "fourth_percent": 0}, "nominal_atomic_percent": {"Ga": 7.95, "In": 19.32, "O": 62.12, "Si": 10.61}, "method": "One cell of this glass, which learned potentials quenched from the melt and DFT then relaxed. One cell's values scatter about the glass's. Springs kept the hot anions from pairing. So fast a quench leaves more disorder than a real glass has, and the composition may really crystallise or unmix. VASP then calculated the cells in r²SCAN+rVV10 at one k-point, without spin. A cell counts as relaxed if no force is over 0.15 eV/Å. A learned potential proposes how the ions follow a strain or a field, and directions in which it slides are pinned. That can leave one cell's modulus a fifth too high. The moduli are Voigt's averages, an upper bound. Neighbours are counted within 1.32 times the cation's usual distance to its three nearest anions, and their means are over the cations. The mean bond length averages each kind of bond's median. The formation energy is from the elements' crystals and molecules, whose runs had their own cutoff and k-meshes, with no correction. The electrons' responses are plain r²SCAN's. The spectrum is of independent electrons on a finer mesh, with the empty bands raised by HSE06's shift. Tauc's line is fitted where α is 30,000 to 200,000 per cm, and no gap is given where it ends well below the cells' lowest transitions. The index is at 633 nm, from ε∞ in a finite field, with that spectrum's dispersion.", "check_against_measurements": {"summary": "Against measurements on dense films and bulk glasses of oxides and oxynitrides, this method's mean error, and its root-mean-square error in a change, were: density 1% low and 5% (45 cases); Young's modulus 18% low and 21% (29 cases); index 1% high and 3% (34 cases); dielectric constant κ 3% low and 37% (76 cases); Tauc gap 13% low and 23% (31 cases, and 1 with no value). Over amorphous materials of all sorts, they were 1% high and 2% for 50 bond lengths, and 1% high and 13% for 53 coordination numbers. No formation energy or thermal conductivity was compared.", "properties": {"density": {"bar": "met", "least_change_taken_as_resolved": "12%"}, "Young's modulus": {"bar": "missed, with an error in a change of 21% (23% among films), against a bar of 11% and 64% for predicting no change", "least_change_taken_as_resolved": "26%"}, "refractive index": {"bar": "missed, with an error in a change of 4.1% among films, against a bar of 3.5% and 19% for predicting no change", "least_change_taken_as_resolved": "7%"}, "dielectric constant κ": {"bar": "missed, with an error in a change of 37% (45% among films), against a bar of 15% and 90% for predicting no change", "least_change_taken_as_resolved": "57%"}, "mean bond length": {"bar": "missed, with an error in a change of 2.7% among films, against a bar of 2% and 22% for predicting no change", "least_change_taken_as_resolved": "4%"}, "mean coordination number": {"bar": "missed, with an error in a change of 13% (15% among films), against a bar of 10% and 69% for predicting no change", "least_change_taken_as_resolved": "17%"}}}, "atoms_in_the_cell": {"Ga": 8, "In": 20, "O": 64, "Si": 11}, "density_g_per_cm3": 5.537, "youngs_modulus_gpa": 96.348, "mean_coordination": 5.154, "mean_bond_length_angstrom": 1.993, "formation_energy_ev_per_atom": -2.198, "bulk_modulus_gpa": 88.583, "shear_modulus_gpa": 36.531, "failures": [], "structure_from_the_learned_potential": {"cubic_cell_side_angstrom": 10.825, "positions_angstrom": {"Ga": [[5.894, 8.524, 4.3], [4.861, 7.128, 9.5], [7.027, 9.522, 0.141], [4.527, 7.966, 1.552], [2.982, 10.018, 3.605], [2.229, 5.874, 8.146], [5.23, 4.335, 8.114], [10.709, 4.312, 10.214]], "In": [[6.179, 1.19, 9.071], [3.173, 2.358, 3.797], [7.299, 3.85, 10.64], [1.308, 9.128, 0.737], [1.252, 7.285, 4.158], [3.607, 1.422, 7.128], [7.428, 3.062, 3.261], [6.399, 9.086, 7.206], [10.563, 1.712, 3.121], [5.816, 1.099, 5.159], [8.169, 6.886, 9.421], [2.905, 8.627, 6.731], [1.137, 0.232, 8.619], [10.095, 9.524, 5.903], [9.112, 8.164, 2.165], [1.615, 6.241, 0.814], [3.521, 3.634, 10.304], [8.291, 3.144, 7.004], [10.297, 5.648, 6.027], [3.525, 4.728, 5.666]], "O": [[2.761, 6.478, 3.012], [4.813, 8.778, 5.842], [8.092, 1.453, 8.186], [4.396, 2.694, 5.703], [10.687, 1.119, 1.1], [9.355, 9.613, 3.815], [2.971, 10.446, 7.816], [1.638, 2.235, 2.451], [3.693, 1.21, 1.523], [1.819, 10.808, 10.58], [8.541, 1.213, 3.37], [6.981, 7.489, 5.579], [1.595, 5.03, 9.842], [0.376, 6.215, 7.917], [9.456, 3.565, 3.04], [8.243, 5.29, 6.441], [1.83, 10.54, 2.233], [5.874, 0.318, 0.247], [10.353, 7.576, 5.33], [7.252, 2.604, 5.298], [4.471, 8.968, 3.058], [5.186, 6.245, 2.206], [1.542, 1.964, 7.367], [2.023, 2.375, 10.718], [4.571, 2.496, 8.706], [10.335, 2.628, 9.713], [10.344, 3.553, 6.504], [5.561, 5.287, 6.47], [4.998, 5.273, 9.775], [3.34, 7.35, 8.487], [5.432, 2.844, 0.352], [8.974, 5.077, 9.991], [1.925, 9.138, 4.838], [0.165, 5.42, 3.943], [5.51, 8.293, 0.044], [6.387, 7.368, 8.452], [8.241, 2.076, 0.375], [7.324, 10.068, 9.146], [0.03, 4.92, 1.266], [3.323, 4.463, 7.762], [1.821, 3.406, 5.185], [10.254, 0.126, 7.46], [8.224, 9.969, 6.839], [0.383, 7.783, 2.099], [0.51, 7.716, 10.126], [5.872, 1.737, 2.754], [9.606, 0.095, 9.807], [5.609, 0.363, 7.145], [7.021, 4.614, 1.774], [6.938, 3.749, 8.544], [0.21, 1.317, 5.094], [7.869, 10.006, 1.788], [4.125, 4.261, 3.652], [9.382, 8.023, 8.268], [6.97, 7.661, 2.89], [6.781, 10.219, 4.272], [2.969, 7.798, 0.61], [8.796, 6.096, 2.601], [0.929, 8.819, 7.667], [3.772, 0.525, 4.553], [2.333, 6.439, 6.03], [6.825, 5.291, 4.177], [8.237, 8.048, 0.265], [3.174, 4.78, 1.205]], "Si": [[6.97, 6.009, 2.687], [10.047, 5.016, 2.693], [5.264, 1.485, 1.248], [3.82, 5.37, 2.536], [0.751, 2.516, 6.05], [6.894, 5.885, 5.729], [0.109, 7.741, 8.548], [1.981, 1.209, 1.063], [9.669, 1.5, 10.689], [8.765, 10.763, 8.275], [8.081, 10.519, 3.306]]}}, "structure_relaxed_by_dft": {"cubic_cell_side_angstrom": 10.789, "positions_angstrom": {"Ga": [[5.854, 8.497, 4.29], [4.872, 7.102, 9.429], [7.029, 9.486, 0.118], [4.518, 7.942, 1.538], [2.965, 9.969, 3.638], [2.163, 5.861, 8.025], [5.211, 4.3, 8.045], [10.631, 4.257, 10.127]], "In": [[6.189, 1.189, 8.987], [3.226, 2.331, 3.706], [7.147, 3.91, 10.579], [1.254, 9.074, 0.767], [1.247, 7.252, 4.16], [3.595, 1.42, 7.078], [7.408, 3.065, 3.24], [6.492, 9.051, 7.133], [10.545, 1.676, 3.14], [5.826, 1.101, 5.135], [8.157, 6.854, 9.375], [2.915, 8.747, 6.825], [1.131, 0.771, 8.861], [10.272, 9.571, 5.895], [9.077, 8.13, 2.2], [1.569, 6.207, 0.737], [3.474, 3.653, 10.225], [8.284, 3.123, 6.973], [10.275, 5.667, 5.986], [3.489, 4.676, 5.617]], "O": [[2.856, 6.485, 3.133], [4.782, 8.752, 5.863], [8.122, 1.426, 8.153], [4.406, 2.706, 5.691], [10.573, 1.094, 1.146], [9.389, 9.62, 3.774], [2.791, 10.547, 7.892], [1.644, 2.237, 2.388], [3.693, 1.14, 1.542], [1.811, 10.732, 10.633], [8.503, 1.226, 3.388], [6.957, 7.475, 5.546], [1.578, 4.948, 9.766], [0.244, 6.128, 7.956], [9.445, 3.532, 3.034], [8.214, 5.288, 6.445], [1.791, 10.494, 2.293], [5.888, 0.348, 0.213], [10.255, 7.579, 5.243], [7.222, 2.626, 5.281], [4.46, 8.965, 3.043], [5.19, 6.214, 2.145], [1.568, 2.166, 7.339], [2.055, 2.248, 10.587], [4.544, 2.469, 8.683], [10.337, 2.499, 9.684], [10.292, 3.544, 6.381], [5.518, 5.287, 6.424], [5.074, 5.245, 9.753], [3.32, 7.315, 8.445], [5.332, 2.869, 0.39], [8.909, 5.004, 9.895], [1.902, 9.11, 4.889], [0.19, 5.395, 3.89], [5.482, 8.292, 0.014], [6.396, 7.32, 8.378], [8.163, 2.177, 0.402], [7.289, 9.992, 9.061], [10.786, 4.878, 1.207], [3.325, 4.456, 7.753], [1.811, 3.338, 5.038], [10.359, 0.09, 7.636], [8.33, 9.968, 6.781], [0.381, 7.702, 2.091], [0.551, 7.682, 10.063], [5.837, 1.731, 2.755], [9.437, 0.053, 9.903], [5.584, 0.339, 7.102], [7.007, 4.598, 1.758], [6.895, 3.654, 8.483], [0.221, 1.224, 5.125], [7.835, 9.99, 1.779], [4.162, 4.216, 3.597], [9.336, 8.104, 8.313], [6.94, 7.645, 2.878], [6.776, 10.173, 4.272], [2.932, 7.764, 0.649], [8.764, 6.063, 2.587], [0.921, 8.619, 7.466], [3.759, 0.528, 4.577], [2.167, 6.258, 6.037], [6.806, 5.273, 4.158], [8.201, 7.972, 0.293], [3.117, 4.791, 1.198]], "Si": [[6.949, 5.993, 2.669], [10.02, 4.983, 2.661], [5.253, 1.477, 1.235], [3.818, 5.361, 2.524], [0.753, 2.522, 5.979], [6.871, 5.868, 5.709], [0.092, 7.714, 8.496], [2.016, 1.149, 1.09], [9.539, 1.471, 10.727], [8.802, 10.687, 8.28], [8.076, 10.486, 3.304]]}}, "run_times": ["melt and quench on the learned potential PET-MAD-S 1.6 (with VASP's single points, to correct its pressure), 6 runs (100 to 103 atoms): 3,604 to 4,716 s each on 16 vCPUs (AMD EPYC).", "r²SCAN+rVV10 relaxation in VASP, 6 runs (100 to 103 atoms): 1,018 to 5,728 s each on 16 vCPUs (AMD EPYC, Intel Xeon).", "r²SCAN response to a field in VASP, 4 runs (100 to 103 atoms): 907 to 2,732 s each on 16 vCPUs (AMD EPYC, Intel Xeon).", "r²SCAN+rVV10 force constants in VASP, 4 runs (100 to 103 atoms): 1,479 to 2,170 s each on 16 vCPUs (AMD EPYC, Intel Xeon).", "r²SCAN+rVV10 elastic constants in VASP, 6 runs (100 to 103 atoms): 1,911 to 3,216 s each on 16 vCPUs (AMD EPYC, Intel Xeon).", "HSE06 levels in VASP, 4 runs (100 to 103 atoms): 174 to 481 s each on 16 vCPUs (AMD EPYC, Intel Xeon).", "r²SCAN optical spectrum in VASP, 4 runs (100 to 103 atoms): 1,034 to 2,951 s each on 16 vCPUs (AMD EPYC, Intel Xeon)."]}